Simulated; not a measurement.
{"formula": "CuGa0.125B0.875S2", "space_group": "I-42d", "property": "random alloy", "of": {"alloy": "CuGa1-xBxS2", "x": 0.875}, "method": {"name": "r²SCAN on a special quasirandom cell of 128 atoms, at 0 K and without the entropy of mixing; the gap is HSE06's without spin–orbit coupling, self-consistent on one k-point, plus what a dense mesh adds in the end members, and with degenerate band edges averaged", "program": "The DFT code, and icet 4.0 for the arrangement", "known_error": "In our tests on 14 alloys of tetrahedral semiconductors, the gap (with spin–orbit coupling, where that was calculated) was on average 0.2 eV narrower than the measured one (mostly at low temperature)."}, "notes": ["In our tests two codes' mixing energies differed by up to 1.3 meV per atom, which here would be 0.05 eV in the interaction parameter.", "The cell holds only 4 Ga atoms, so it is a rough stand-in for a random alloy, above all for the bowing.", "The distances are means over each shared site's 4 nearest atoms."], "structure": {"cell": {"a": 5.028, "c": 9.233}, "sites": [["Cu", "4a", 0, 0, 0], [{"Ga": 0.125, "B": 0.875}, "4b", 0, 0, 0.5], ["S", "8d", 0.2963, 0.25, 0.125]], "relaxed_in": "r²SCAN", "starting_structure": "one between the relaxed CuGaS2 and CuBS2, both begun in the structure of CuGaS2, which is a measured one from the Crystallography Open Database"}, "values": {"band_gap_eV": 2.81, "band_gap_with_spin_orbit_eV": 2.81, "gap_type": "direct", "valence_top_at": "Γ", "conduction_bottom_at": "Γ", "bowing_at_this_x_eV": 0.07, "end_members_gaps_in_this_structure_eV": {"CuGaS2": 2.15, "CuBS2": 2.76}, "mixing_energy_meV_per_atom": 16.5, "interaction_parameter_eV_per_shared_site": 0.603, "formation_energy_eV_per_atom": -0.463, "density_g_per_cm3": 4.15, "volume_Å3_per_atom": 14.59, "volume_above_vegards_law_percent": 0.0, "mean_nearest_neighbour_distances_Å": {"Ga–S": 2.24, "B–S": 1.96}}, "ground_state": {"method": "r²SCAN", "program": "dft", "energy_above_hull_meV_per_atom": 16}, "notes_on_the_results": {"notes": ["Two conduction states at Γ cross in this series. One is zinc blende's s-like state, which is the lower of the two in CuGaS2. The cations' order folds the other to Γ from zinc blende's zone boundary, and it's the lower in CuBS2, whose least gap needn't be at Γ. This cell's edge is the folded one, by an unfolding of its semilocal levels onto zinc blende, with the shift that HSE06 gives them in the end members. So its gap at Γ is direct only by folding, and probably absorbs light weakly. The bowing is taken between the end members' HSE06 gaps to that same state, which are 3.20 eV in CuGaS2 and 2.76 in CuBS2.", "The structure is the supercell's average, in CuGaS2's symmetry, and the atoms lie up to 0.34 Å from its sites. A learned potential took the relaxation's first steps, and DFT finished it.", "The formation energy is relative to fcc Cu, α-rhombohedral B, α-Ga and orthorhombic S₈."]}, "run_times": {"this_property": ["r²SCAN single point, 2 runs (8 atoms): 7 s (75 k-points, spin-polarised) and 12 s (245 k-points) on 4 vCPUs.", "r²SCAN relaxation (8 atoms, 75 k-points, 4 steps): 6 s on 4 vCPUs (AMD EPYC 9R45).", "r²SCAN single point with band energies, 2 runs (8 atoms, 75 k-points): 4 s (bands at 3 k-points) and 11 s (bands at 61 k-points) on 4 vCPUs (AMD EPYC).", "The learned potential PET-MAD, first guess at the structure, which DFT may not use (8 atoms): 10 s on 4 vCPUs (AMD EPYC).", "r²SCAN single point, 5 runs (8 atoms): from 4 s to 9 s (both of those: 128 k-points) on 4 vCPUs (AMD EPYC), summing to 28 s.", "r²SCAN relaxation, 3 runs (8 atoms, 75 k-points): from 4 s (2 steps) to 6 s (6 steps) on 4 vCPUs (AMD EPYC), summing to 16 s.", "r²SCAN relaxation (128 atoms, 2×2×2 k-mesh, 4 steps): 53 s on 16 vCPUs (AMD EPYC).", "r²SCAN single point with band energies, 4 runs (8 atoms): from 3 s (75 k-points, bands at 3 k-points) to 4 s (75 k-points, bands at 61 k-points) on 4 vCPUs (AMD EPYC), summing to 13 s.", "r²SCAN single point with band energies (128 atoms, 1 k-point, bands at 1 k-point): 30 s on 16 vCPUs (Intel Xeon).", "The learned potential PET-MAD, relaxations of the shaken end members, with the choice of their supercell (128 atoms): 71 s on 4 vCPUs (AMD EPYC).", "HSE06 single point with band energies, 4 runs (8 atoms, bands at 2 k-points): from 6 s (75 k-points) to 33 s (5×5×5 k-mesh) on 16 vCPUs, summing to 57 s.", "icet and the learned potential PET-MAD, search for a special quasirandom structure, and its relaxation to start DFT from (128 atoms): 81 s on 4 vCPUs (AMD EPYC).", "r²SCAN+SOC single point with band energies, 2 runs (8 atoms, 16 k-points, bands at 2 k-points): 4 to 6 s each on 4 vCPUs (AMD EPYC).", "HSE06 single point with unfolded bands (128 atoms, 1 k-point, bands at 1 k-point): 15 min on 32 vCPUs (Intel Xeon).", "HSE06 single point with unfolded bands, 2 runs (8 atoms, 16 k-points, bands at 2 k-points): 17 s to 2.1 min each on 16 vCPUs (Intel Xeon).", "r²SCAN single point with unfolded bands, 3 runs (bands at 2 k-points): from 4 s (8 atoms, 16 k-points) to 5.0 min (128 atoms, 1 k-point) on 16 vCPUs (Intel Xeon), summing to 5.2 min.", "Together these used 11 vCPU-hours.", "Its runs, timed or not, include those on its pure end members."]}}